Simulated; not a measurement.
{"formula": "K2AgInCl6", "space_group": "P2_1/c", "property": "relaxed structure and formation energy", "method": {"name": "r²SCAN+rVV10", "program": "dft"}, "notes": ["A learned potential took the relaxation's first steps, and DFT finished it. No distortion of lower symmetry was looked for, except any that an order of spins or orbitals brings, so the crystal may be unstable against one.", "The hull is built from a list of measured and predicted phases of these elements, in the same method. Most of those were relaxed by a learned potential and then loosely by DFT, which in a few left the potential's cell as it was.", "In our tests the cohesive energies of 22 transition metals missed by 0.4 eV per atom on average, and a compound carries its elements' errors in proportion.", "A label such as Cl1 counts that element's sites, in the structure's order.", "The formation energy is relative to bcc K, fcc Ag, fcc In and Cl₂ molecules.", "r²SCAN+rVV10 puts Cu's and Ag's filled d levels too high, so such a compound's gap is typically 1 to 2 eV too narrow, and can close."], "caution": "Some of these results are doubtful; see the notes after them.", "values": {"formation_energy_eV_per_atom": -1.681, "energy_above_hull_meV_per_atom": 0, "cohesive_energy_eV_per_atom": 3.23, "band_gap_eV": 2.19, "gap_is_direct": true, "least_direct_gap_eV": 2.19, "density_g_per_cm3": 3.29, "volume_Å3_per_atom": 25.89, "magnetic_order": "none", "dimensions_of_bonding": 3, "is_polar": false, "nearest_neighbours_Å": {"In–Cl": 2.52, "Ag–Cl": 2.68, "K–Cl": 3.11}, "neighbours": {"K": "8 Cl at 3.11 to 3.45 Å [1 more Cl at 3.99 Å]", "Ag": "6 Cl (2 at 2.68, 2 at 2.72 and 2 at 2.74 Å) [AgCl₆ octahedron]", "In": "6 Cl (2 at 2.52, 2 at 2.53 and 2 at 2.54 Å) [InCl₆ octahedron]", "Cl1": "1 In at 2.53 Å, 1 Ag at 2.74 Å (In–Cl–Ag 148°) and 3 K (1 at 3.11, 1 at 3.29 and 1 at 3.45 Å)", "Cl2": "1 In at 2.54 Å, 1 Ag at 2.72 Å (In–Cl–Ag 149°) and 3 K (1 at 3.15, 1 at 3.33 and 1 at 3.44 Å)", "Cl3": "1 In at 2.52 Å, 1 Ag at 2.68 Å (In–Cl–Ag 152°) and 2 K at 3.12 Å"}, "lowest_mixture_of_other_formulas": [{"formula": "K3InCl6", "space_group": "P2_1/c", "share_of_atoms": 0.667, "formation_energy_eV_per_atom": -2.017, "structure_is_from": "the Materials Project"}, {"formula": "AgCl", "space_group": "Fm-3m", "share_of_atoms": 0.2, "formation_energy_eV_per_atom": -0.673, "structure_is_from": "the Materials Project"}, {"formula": "InCl3", "space_group": "C2/m", "share_of_atoms": 0.133, "formation_energy_eV_per_atom": -1.461, "structure_is_by_analogy": true}], "energy_above_that_mixture_meV_per_atom": -7}, "structure": {"cell": {"a": 6.972, "b": 7.365, "c": 12.196, "beta": 124.23}, "sites": [["K", "4e", 0.224, 0.0768, 0.7504], ["Ag", "2a", 0, 0, 0], ["In", "2d", 0.5, 0, 0.5], ["Cl", "4e", 0.1579, 0.1867, 0.4556], ["Cl", "4e", 0.274, 0.708, 0.4575], ["Cl", "4e", 0.3472, 0.0142, 0.2573]], "relaxed_in": "r²SCAN+rVV10", "before_relaxation": {"source": "a calculated one from the Alexandria database", "space_group": "P2_1/c", "cell": {"a": 7.223, "b": 7.502, "c": 12.478, "beta": 125.11}, "sites": [["K", "4e", 0.2307, 0.0687, 0.7503], ["Ag", "2a", 0, 0, 0], ["In", "2d", 0.5, 0, 0.5], ["Cl", "4e", 0.168, 0.1898, 0.4558], ["Cl", "4e", 0.2692, 0.715, 0.4566], ["Cl", "4e", 0.3443, 0.0177, 0.2562]]}}, "notes_on_the_results": {"notes": ["Through its 6 Cl, Ag shares corners with 6 In. Through its 6 Cl, In shares corners with 6 Ag. That count leaves out K.", "Learned potentials relaxed some other structures of this formula and put them higher, and DFT didn't calculate them, so one may still be lower. The nearest is in space group Fm-3m, and is estimated to lie about 40 meV per atom higher.", "The relaxed crystal is itself among the listed phases, one from Alexandria.", "No moments survive from a start with parallel spins.", "The band gap is direct, at Γ."], "on_the_method": {"known_error": "On compounds with a large volume per atom in our tests, it missed measured formation enthalpies by 0.06 eV per atom and volumes by 1.7% on average. Its competing phases and elements may have used any of our builds. Put on one zero, their energies agreed within 0.13 meV per atom in nine of ten, but about one magnetic run in fifty ended in another state."}}, "run_times": {"relaxation_and_ground_state": ["The learned potential PET-MAD, first guess at the structure, which DFT may not use (20 atoms): 11 s on 4 vCPUs (AMD EPYC).", "r²SCAN+rVV10 single point, 2 runs (20 atoms): 6 s (24 k-points, spin-polarised) and 16 s (72 k-points) on 16 vCPUs.", "r²SCAN+rVV10 relaxation (20 atoms, 24 k-points, 5 steps): 7 s on 16 vCPUs (AMD EPYC).", "r²SCAN+rVV10 single point with band energies, 2 runs (20 atoms, 24 k-points): 5 s (bands at 25 k-points) and 12 s (bands at 53 k-points) on 16 vCPUs (AMD EPYC).", "Together these used 13 vCPU-minutes."]}}